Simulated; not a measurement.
{"film": "amorphous ZrSiO₄", "guest": "Co", "charge": "0", "method": "Plane-wave PAW DFT in our DFT code, at Γ, in fixed periodic cells with one added atom of the guest. Many starts were proposed by a learned potential, and r²SCAN found every structure here, with a cutoff of 330 eV, coarse grids and a held total spin. Energies are single points at those structures, with a free spin and the program's search for lower electronic states, in r²SCAN, r²SCAN+rVV10 and PBEsol at 570 eV, and in HSE06 and DD-PBE0 at 510 eV. (The cutoffs are smooth, and the program's warnings quote their upper ends, 10% higher.) Another method may prefer another site, spin or path than r²SCAN's. DD-PBE0 is PBE0 with 1/ε∞ of exact exchange, here 0.3. A full shell with a wide gap was tested for a magnetic state only in r²SCAN. There is no spin–orbit coupling, and no thermal or zero-point term. A cell's highest filled and lowest empty Kohn–Sham levels are given where they lie at the guest, shifted for its images, which can put them outside the gap.", "cells": "The film is modelled by 6 periodic cells, with no surface, which were chosen from 8 for a low energy, a wide gap and few dangling bonds. First the learned potential PET-MAD-S 1.6 quenched them from the melt at a median rate of about 70 K/ps, with springs to keep hot anions from pairing. r²SCAN, in an earlier build of our DFT code, then aged each by keeping whichever of over 100 local disturbances lowered it, and r²SCAN+rVV10 relaxed it to zero stress. This record uses 2 of them.", "check_against_measurements": "This film and charge haven't been checked. In the method's main check, which it missed, singly charged ions' barriers in SiO₂ and As₂Se₃ were about a quarter too low. Six looser comparisons were from 56% too low to 31% too high, and four disputed or doubtful measurements were missed by factors of 2 to 9.", "known_errors": "Cells' barriers scatter by a median 21% of their mean. A missed chain leaves a barrier too high, and a missed site too low. Searched twice as hard from another seed, 11 barriers under 2.8 eV moved by a mean of 7% (37% at worst). Higher ones are usually too high: 11 moved by a mean of 12% (39% at worst), mostly downwards. The RPA, at r²SCAN's structures, differed from 113 full shells' barriers by a mean of 4%, and VASP's r²SCAN from 14 barriers by 1%. In cells four times as large, 9 barriers at charge +1 moved by a mean of 1.4%, and 3 other saddles weren't found again. Real films have rarer and deeper traps, and other defects, than a few small cells do.", "film_alone": {"atoms_in_a_cell": {"O": 72, "Si": 18, "Zr": 18}, "density_g_per_cm3": 3.84, "r²SCAN_permittivity_at_Γ_as_a_median_of_three_cells": {"static": 10.43, "optical": 3.29}, "gap_at_Γ_eV": {"r²SCAN": 4.34, "r²SCAN+rVV10": 4.32, "PBEsol": 3.81, "HSE06": 5.51, "DD-PBE0": 6.78}}, "definitions": "A cell's barrier is the highest top on the lowest chain of hops found that takes the guest from its lowest site to a site at least 10 Å away, and counts from the lowest site. The search, in r²SCAN, pulled the guest from the low sites in many directions, ran elastic bands between some of them, converged the saddles that mattered, and relaxed to both sides of each. The other methods were run only at the first site and r²SCAN's one or two highest tops, so they can miss their own highest. It's that atom's own barrier, with no field and no other defect. The charge is the whole cell's, and the barrier has no correction for its images. The film's strain energy is that of its atoms as they stand, with the guest taken away, over the untouched film. Its lasting change compares the last site with the first, each emptied and relaxed. Two of the film's atoms count as bonded up to 0.33 Å over their covalent radii's sum, unless both are Si, Ge, B or P and they share two or more N, O or C neighbours. A bond is listed as broken or made only if their distance also changes by over 0.5 Å, and a metal's contacts with metals, Si or Ge aren't listed.", "this_charge's_mean_energy_over_the_stablest_at_mid-gap_eV": {"r²SCAN": 1.91, "HSE06": 2.93}, "mean_barrier_eV": {"r²SCAN": 1.56, "r²SCAN+rVV10": 1.57, "PBEsol": 1.91, "HSE06": 1.51, "DD-PBE0": 1.53}, "methods_spread_percent_of_r²SCAN's": 26, "methods_agree_on_the_cells'_order": false, "rates": {"about": "log₁₀ of the rate a second of such a move, from each method's mean barrier, with an assumed prefactor of 10¹³ a second, no field, and the film and the charge unchanged. An error of 0.2 eV is 1.5 powers of ten at 400 °C.", "100 °C": {"r²SCAN": -8.1, "r²SCAN+rVV10": -8.2, "PBEsol": -12.8, "HSE06": -7.4, "DD-PBE0": -7.7, "r²SCAN's_slowest_and_fastest_cells": [-10.7, -5.4]}, "400 °C": {"r²SCAN": 1.3, "r²SCAN+rVV10": 1.2, "PBEsol": -1.3, "HSE06": 1.7, "DD-PBE0": 1.5, "r²SCAN's_slowest_and_fastest_cells": [-0.1, 2.8]}}, "by_cell": {"cell 1": {"search": "246 pulls and 14 bands met 150 sites and 19 converged saddles, in 8,570 force calls, of which the last 4,114 gained little or nothing.", "barrier_eV": {"r²SCAN": 1.75, "r²SCAN+rVV10": 1.76, "PBEsol": 1.67, "HSE06": 2.04, "DD-PBE0": 2.2}, "r²SCAN": {"lowest_site": {"film's_bonds_changed": "none", "neighbours_Å": "O 1.90, O 1.98, O 2.22, O 2.38", "guest's_Bader_charge_e": 0.66, "cell's_moment_μB": 1.0, "guest's_Hirshfeld_moment_μB": 1.76, "film's_strain_energy_eV": 0.89, "atoms_within_3.6_Å_of_the_guest_xyz": "O 0.21 0.74 1.74; O 0.13 -1.88 -0.62; O -1.94 0.83 -0.70; O 0.05 0.93 -2.19; Zr -0.60 2.61 -1.11; Zr -0.27 -2.82 1.17; Zr -1.03 -0.24 2.92; Zr 0.88 2.62 1.65; O -2.68 0.53 1.79; Zr -1.94 -0.23 -2.65; O -1.21 2.96 0.92; O 0.51 -1.80 2.77; Si -3.23 0.87 0.32; O 2.63 -0.35 2.23; O -2.71 -1.69 -1.54"}, "highest_top": {"distance_from_the_lowest_site_Å": 8.3, "film's_bonds_changed_since_then": {"broken": {"Zr–O": 6}, "made": {"Zr–O": 7}}, "neighbours_Å": "O 1.85, O 1.88, Zr 2.47", "guest's_Bader_charge_e": 0.32, "cell's_moment_μB": 1.0, "guest's_Hirshfeld_moment_μB": 1.14, "highest_filled_level": {"over_the_film's_valence_edge_eV": 2.54, "share_on_the_guest": 0.84}, "film's_strain_energy_eV": 1.04, "atoms_within_3.6_Å_of_the_guest_xyz": "O -1.52 0.77 -0.70; O 1.27 -1.03 0.92; Zr -0.35 -1.02 2.22; Si 1.97 -1.50 -0.49; O 0.75 -2.03 -1.41; Zr -0.23 1.09 -2.36; Si -2.33 1.06 0.67; O 0.81 2.60 -0.94; O 2.68 -0.15 -1.09; O -2.30 -0.20 1.76; O 2.51 1.58 0.92; O -1.72 2.37 1.35; O -0.16 1.08 3.10; O -1.04 -0.51 -3.12; Si 1.63 2.91 0.48; O -0.66 -2.93 1.77"}, "hops": [{"top_eV": 1.24, "top_is": "the highest point of a pull or a band, as no saddle converged", "neighbours_at_the_top_Å": "O 1.97, O 2.04, O 2.12, Zr 2.49", "next_site_eV": 0.27, "neighbours_there_Å": "O 1.90, O 1.91, O 2.13, Zr 2.40", "guest_moves_Å": 1.9, "film's_largest_move_Å": 1.5}, {"top_eV": 1.38, "top_is": "the highest point of a pull or a band, as no saddle converged", "neighbours_at_the_top_Å": "O 1.85, O 1.86, O 2.20, Zr 2.67", "next_site_eV": 0.16, "neighbours_there_Å": "O 1.89, O 1.98, O 2.26", "guest_moves_Å": 1.5, "film's_largest_move_Å": 0.8, "lesser_sites_passed": 2}, {"top_eV": 1.74, "neighbours_at_the_top_Å": "O 1.88, O 2.13, Zr 2.29", "next_site_eV": 1.09, "neighbours_there_Å": "O 1.91, O 1.91", "guest_moves_Å": 4.6, "film's_largest_move_Å": 1.9, "lesser_sites_passed": 4}, {"top_eV": 1.52, "neighbours_at_the_top_Å": "O 1.92, O 2.07, O 2.41", "next_site_eV": 0.84, "neighbours_there_Å": "O 1.97, O 2.01, O 2.17", "guest_moves_Å": 0.3, "film's_largest_move_Å": 0.7, "lesser_sites_passed": 1}, {"top_eV": 1.42, "neighbours_at_the_top_Å": "O 2.03, O 2.12", "next_site_eV": 0.7, "neighbours_there_Å": "O 1.84, O 1.86, O 2.35, Zr 2.59, Zr 2.73", "guest_moves_Å": 3.4, "film's_largest_move_Å": 0.5, "lesser_sites_passed": 2}, {"top_eV": 1.75, "neighbours_at_the_top_Å": "O 1.85, O 1.88, Zr 2.47", "next_site_eV": 0.96, "neighbours_there_Å": "O 1.99, O 2.04, O 2.15, O 2.19, O 2.28", "guest_moves_Å": 4.1, "film's_largest_move_Å": 0.5, "lesser_sites_passed": 5}], "film's_bonds_changed_at_the_end": {"broken": {"Zr–O": 5}, "made": {"Zr–O": 5, "Si–O": 1}}, "lasting_change_in_the_film_eV": 0.0}}, "cell 2": {"search": "294 pulls and 14 bands met 126 sites and 35 converged saddles, in 8,828 force calls, of which the last 4,122 gained little or nothing.", "barrier_eV": {"r²SCAN": 1.36, "r²SCAN+rVV10": 1.37, "PBEsol": 2.16, "HSE06": 0.99, "DD-PBE0": 0.86}, "r²SCAN": {"lowest_site": {"film's_bonds_changed": {"broken": {"Zr–O": 1}}, "neighbours_Å": "O 1.87, O 1.88, O 2.08, Zr 2.49", "guest's_Bader_charge_e": 0.41, "cell's_moment_μB": 1.0, "guest's_Hirshfeld_moment_μB": 1.18, "highest_filled_level": {"over_the_film's_valence_edge_eV": 2.57, "share_on_the_guest": 0.79}, "film's_strain_energy_eV": 1.21, "atoms_within_3.6_Å_of_the_guest_xyz": "O 1.66 -0.54 -0.67; O -1.60 -0.03 0.98; O 0.56 1.78 -0.91; Zr -0.84 0.42 -2.31; Zr 1.10 -2.34 -0.01; O -0.49 -2.36 1.63; Si -1.88 -1.46 1.73; Si 0.39 2.98 0.18; O -2.62 1.09 -1.24; O -1.17 2.90 0.65; Zr 2.37 0.99 -1.92; O 0.94 0.57 -3.15; O 1.19 2.75 1.59; O -1.21 -1.44 -2.90; Zr -2.95 1.65 0.80; O -0.46 -3.31 -1.09"}, "highest_top": {"distance_from_the_lowest_site_Å": 5.4, "film's_bonds_changed_since_then": {"made": {"Zr–O": 1}}, "neighbours_Å": "O 1.97, O 2.00", "guest's_Bader_charge_e": 0.87, "cell's_moment_μB": 1.0, "guest's_Hirshfeld_moment_μB": 1.95, "film's_strain_energy_eV": 1.14, "atoms_within_3.6_Å_of_the_guest_xyz": "O -0.18 0.85 -1.77; O 1.14 1.27 1.04; O -1.64 1.53 1.47; Zr 1.21 2.19 -0.96; O 2.13 -1.55 -0.89; Si -1.56 0.75 -2.57; O -2.57 -0.27 -1.84; Si 2.42 0.77 1.96; O 2.76 -0.73 1.52; O -0.46 3.18 -0.42; O 0.69 -3.20 0.73; Zr -0.29 1.82 2.87"}, "hops": [{"top_eV": 1.02, "neighbours_at_the_top_Å": "O 1.96, O 2.17, Zr 2.40", "next_site_eV": 0.43, "neighbours_there_Å": "O 1.91, O 2.05, O 2.14, Zr 2.65", "guest_moves_Å": 1.8, "film's_largest_move_Å": 1.3, "lesser_sites_passed": 1}, {"top_eV": 1.07, "neighbours_at_the_top_Å": "O 1.90, O 2.11, O 2.31, O 2.33, Zr 2.56", "next_site_eV": 0.74, "neighbours_there_Å": "O 1.90, O 1.92, O 2.19, Zr 2.30", "guest_moves_Å": 1.9, "film's_largest_move_Å": 0.5}, {"top_eV": 1.07, "neighbours_at_the_top_Å": "O 2.02, O 2.04, O 2.12, O 2.23, Zr 2.48, Zr 2.55", "next_site_eV": 0.48, "neighbours_there_Å": "O 1.89, O 1.93, O 2.05", "guest_moves_Å": 1.5, "film's_largest_move_Å": 0.6}, {"top_eV": 1.35, "neighbours_at_the_top_Å": "O 1.97, O 2.07, O 2.11, Zr 2.42", "next_site_eV": 0.45, "neighbours_there_Å": "O 1.84, O 1.92", "guest_moves_Å": 3.1, "film's_largest_move_Å": 1.0, "lesser_sites_passed": 3}, {"top_eV": 0.86, "neighbours_at_the_top_Å": "O 1.85, O 1.99, O 2.36, O 2.48", "next_site_eV": 0.5, "neighbours_there_Å": "O 1.85, O 2.05, O 2.11, O 2.11", "guest_moves_Å": 1.7, "film's_largest_move_Å": 0.6}, {"top_eV": 1.36, "neighbours_at_the_top_Å": "O 1.97, O 2.00", "next_site_eV": 0.35, "neighbours_there_Å": "O 1.95, O 1.98, O 2.39", "guest_moves_Å": 6.0, "film's_largest_move_Å": 0.6, "lesser_sites_passed": 5}], "film's_bonds_changed_at_the_end": {"made": {"Zr–O": 1}}, "lasting_change_in_the_film_eV": 0.0}}}, "doubts": ["Some of these results are doubtful; see the notes after them."], "notes_on_the_results": {"doubts": ["At the lowest site in cell 1, in r²SCAN, r²SCAN+rVV10, HSE06 and DD-PBE0, much of the spin lies in the film, away from the guest.", "At the lowest site in cell 1, the program questions the state or energy in PBEsol (changed_orbitals).", "At the highest top in cell 2, in r²SCAN, r²SCAN+rVV10, PBEsol, HSE06 and DD-PBE0, an electron lies in the film, away from the guest."]}, "run_times": ["further relaxations at one charge, in r²SCAN at the searches' cutoff, in our DFT code, 2 runs (109 atoms): 183 to 195 s each on one H100.", "a stretch of the search for hops, in r²SCAN at the searches' cutoff, in our DFT code, 2 runs (109 atoms): 3,299 to 3,378 s each on one H100.", "bands that could complete a lower chain, in r²SCAN at the searches' cutoff, in our DFT code, 2 runs (109 atoms): 70 to 79 s each on one H100.", "single points in r²SCAN, with the search for lower states, in our DFT code, 6 runs (108 to 109 atoms): 202 to 918 s each on 8 vCPUs (AMD EPYC 9755).", "single points in r²SCAN, then r²SCAN+rVV10, then PBEsol, with the search for lower states, in our DFT code, 6 runs (109 atoms): 282 to 324 s each on 8 vCPUs (AMD EPYC 9755).", "single points in HSE06, then DD-PBE0, with the search for lower states, in our DFT code, 6 runs (109 atoms): 30 to 42 s each on one H100.", "relaxations of the film with the guest taken out, in r²SCAN at the searches' cutoff, in our DFT code, 2 runs (108 atoms): 150 to 247 s each on 4 vCPUs (AMD EPYC 9755)."]}